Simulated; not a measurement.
{"material": "amorphous Sc₀.₉Zn₀.₁O₁.₄₅ on GaN", "family": "amorphous insulators on GaN and silicon carbide", "design": {"channel": "GaN", "host": "Sc", "guest": "Zn", "share": 0.1, "nitrogen": 0}, "what": "one cell of amorphous Sc₀.₉Zn₀.₁O₁.₄₅", "formula": "Sc40Zn4O64", "method": "Quenched from the melt with the learned potential PET-MAD, which also gave the vibrations, and relaxed with its cell in r²SCAN (our DFT code). The gap with vibrations is from one snapshot, so its difference from the gap at rest is noisy. A gap is at Γ. It passes over one filled level for every 20 anions, and up to as many empty ones that are spread over fewer than ten atoms. Our DFT code is version 0.2.0, and VASP is version 6.6.1, in our patched build r10. PET-MAD gives forces in two ways, as the gradient of its energy and by a quicker direct prediction, which needn't agree with it. This cell was quenched with the gradient, and the glasses in the method's own check against measurements with the direct forces. The optical permittivity is from r²SCAN in VASP.", "check_against_measurements": {"summary": "Barriers for holes were compared with 18 photoemission values from three groups, mostly of simple oxides on GaN. A change of insulator within one group's values was 0.63 eV off, against 1.03 eV for predicting no change, but among the metal oxides alone it was hardly better than predicting no change. Barriers for electrons failed the same check (1.6 eV off, no better than no change), and oxynitrides, the interface's own dipole and the other properties are unchecked.", "properties": {"barrier for holes": {"bar": "missed, with an error in a change of 0.63 eV, where 0.5 was allowed and predicting no change gives 1.03", "least_change_taken_as_resolved": "0.65 eV"}}, "failed": {"barrier for electrons": "an error in a change of 1.63 eV, against a bar of 0.50 and 1.60 for predicting no change"}}, "known_limit": "Against 12 measured cases on GaN and SiC, ten of this method's conduction edges were within about 0.8 eV, as often high as low. MgO's was about 3 eV too low, and that of an oxide of Al and Ti 1.5 eV too high. So a change in the barrier for electrons between insulators was no better than predicting none.", "caveats": ["By our own rule, a cell is partly crystallised if its cations' strongest Bragg peak is over half a perfect crystal's. Glassy ones have 0.15 to 0.4 of it, and some lie between.", "The hybrid's gaps of these glasses can miss those of real films by about 2 eV either way. Silica's is 9.9 eV against a measured 8.9 (Afanas'ev and Stesmans, 2000), and MgO's barriers on GaN are 2.3 eV for holes and 0.1 for electrons, against a measured 1.2 and 2.8 (Supardan and colleagues, 2019)."], "quench_ps": 14.4, "partly_crystallised": false, "density_g_cm3": 3.859, "optical_permittivity_zz": 4.242, "gap_ev": {"r2scan": 4.306, "hse06": 5.471, "dielectric_dependent_pbe0": 6.085, "dielectric_dependent_pbe0_with_vibrations": 6.042}, "cations": {"Sc": {"anions_around": 5.875, "median_bond_angstrom": 2.107}, "Zn": {"anions_around": 4.25, "median_bond_angstrom": 1.987}}, "largest_force_left_ev_angstrom": 0.035, "structure_from_learned_potential": {"lattice_angstrom": [[10.99, 0.0, 0.0], [0.0, 10.99, 0.0], [0.0, 0.0, 10.99]], "sites_fractional": [["Sc", 0.7294, 0.0152, 0.7786], ["O", 0.2428, 0.5723, 0.3708], ["O", 0.5043, 0.1418, 0.0281], ["Sc", 0.0524, 0.8314, 0.7492], ["Sc", 0.4212, 0.0546, 0.8523], ["O", 0.9614, 0.8012, 0.0721], ["O", 0.1446, 0.0408, 0.4051], ["Sc", 0.4064, 0.5266, 0.4263], ["O", 0.4635, 0.3617, 0.3374], ["O", 0.9508, 0.5465, 0.6147], ["O", 0.6915, 0.6599, 0.6499], ["O", 0.6918, 0.1791, 0.8703], ["O", 0.9758, 0.5555, 0.1413], ["O", 0.8873, 0.3243, 0.3222], ["Sc", 0.9868, 0.9268, 0.487], ["Sc", 0.5601, 0.3098, 0.8584], ["Sc", 0.8124, 0.1445, 0.278], ["O", 0.7007, 0.9969, 0.5992], ["Sc", 0.2005, 0.8505, 0.0142], ["Sc", 0.4962, 0.7971, 0.9351], ["O", 0.2905, 0.4752, 0.1431], ["Sc", 0.1139, 0.3286, 0.9439], ["Sc", 0.5867, 0.0421, 0.4522], ["Sc", 0.8213, 0.1914, 0.5713], ["O", 0.687, 0.195, 0.4346], ["O", 0.815, 0.9871, 0.1698], ["O", 0.7733, 0.2208, 0.1127], ["Sc", 0.7024, 0.8757, 0.2596], ["O", 0.0556, 0.344, 0.1136], ["O", 0.3834, 0.4752, 0.7992], ["O", 0.1621, 0.7302, 0.1688], ["O", 0.6042, 0.0431, 0.2641], ["Sc", 0.3208, 0.3368, 0.6777], ["Sc", 0.3287, 0.6566, 0.1873], ["O", 0.9923, 0.1327, 0.2243], ["Sc", 0.3492, 0.8079, 0.6339], ["O", 0.1463, 0.7316, 0.8815], ["O", 0.4288, 0.1088, 0.4815], ["O", 0.7636, 0.7157, 0.1889], ["Sc", 0.0433, 0.3972, 0.6848], ["Sc", 0.9634, 0.7143, 0.2491], ["O", 0.9789, 0.3019, 0.5449], ["Sc", 0.5253, 0.5785, 0.6938], ["Sc", 0.9685, 0.0008, 0.0603], ["Sc", 0.8115, 0.5521, 0.7468], ["Sc", 0.114, 0.6238, 0.4989], ["O", 0.242, 0.2359, 0.5404], ["Sc", 0.4081, 0.2856, 0.1144], ["O", 0.1488, 0.5028, 0.9015], ["O", 0.9261, 0.4007, 0.8334], ["Sc", 0.2629, 0.048, 0.5571], ["Sc", 0.2043, 0.8931, 0.3064], ["Sc", 0.4502, 0.9959, 0.1506], ["O", 0.3435, 0.1401, 0.2227], ["Sc", 0.0589, 0.1013, 0.7867], ["O", 0.7229, 0.4723, 0.1177], ["O", 0.3352, 0.9746, 0.7117], ["O", 0.371, 0.8483, 0.2353], ["O", 0.9994, 0.5572, 0.371], ["O", 0.4721, 0.4239, 0.5767], ["O", 0.3621, 0.9349, 0.9848], ["O", 0.1802, 0.7324, 0.6466], ["O", 0.4353, 0.2205, 0.7675], ["O", 0.6499, 0.4649, 0.8054], ["O", 0.8829, 0.6691, 0.8744], ["O", 0.4865, 0.6274, 0.2893], ["O", 0.095, 0.9868, 0.6419], ["O", 0.7045, 0.5, 0.3973], ["O", 0.0797, 0.7899, 0.396], ["O", 0.7532, 0.3643, 0.5919], ["Sc", 0.8743, 0.3746, 0.1476], ["O", 0.1525, 0.2645, 0.7685], ["Zn", 0.4505, 0.7871, 0.391], ["Sc", 0.7441, 0.8086, 0.5497], ["Sc", 0.342, 0.2349, 0.3829], ["O", 0.0012, 0.1673, 0.9562], ["O", 0.8085, 0.9591, 0.9357], ["Zn", 0.8538, 0.2474, 0.8755], ["Zn", 0.6393, 0.5215, 0.9763], ["O", 0.1775, 0.2983, 0.3078], ["O", 0.6387, 0.6888, 0.9414], ["O", 0.6002, 0.8906, 0.0835], ["O", 0.197, 0.4885, 0.6312], ["O", 0.2611, 0.2464, 0.0167], ["O", 0.8444, 0.8302, 0.3901], ["O", 0.0788, 0.9517, 0.892], ["Sc", 0.048, 0.2029, 0.4016], ["Sc", 0.1579, 0.1734, 0.1588], ["O", 0.9033, 0.087, 0.4453], ["O", 0.4405, 0.6672, 0.5412], ["Zn", 0.3553, 0.5054, 0.9772], ["O", 0.5031, 0.4009, 0.0083], ["Sc", 0.783, 0.7846, 0.0037], ["O", 0.9069, 0.8373, 0.6348], ["Sc", 0.2444, 0.6037, 0.7789], ["Sc", 0.8744, 0.4513, 0.4639], ["Sc", 0.128, 0.4673, 0.2365], ["Sc", 0.684, 0.0729, 0.0437], ["O", 0.316, 0.8831, 0.4704], ["O", 0.4179, 0.7122, 0.7758], ["O", 0.3714, 0.6825, 0.0158], ["O", 0.6071, 0.8539, 0.423], ["Sc", 0.6594, 0.577, 0.2443], ["O", 0.1479, 0.9807, 0.1365], ["O", 0.5668, 0.951, 0.8355], ["Sc", 0.6139, 0.3574, 0.4724], ["Sc", 0.0247, 0.631, 0.9811], ["O", 0.8847, 0.1275, 0.7315]]}, "structure_after_r2scan": {"lattice_angstrom": [[11.023, -0.101, -0.201], [-0.101, 11.004, -0.033], [-0.201, -0.033, 10.943]], "sites_fractional": [["Sc", 0.7229, 0.0224, 0.7836], ["O", 0.2458, 0.5771, 0.363], ["O", 0.5042, 0.1407, 0.0373], ["Sc", 0.0647, 0.8421, 0.7412], ["Sc", 0.4167, 0.0562, 0.8621], ["O", 0.9584, 0.795, 0.0596], ["O", 0.1452, 0.0424, 0.4034], ["Sc", 0.4089, 0.5253, 0.4124], ["O", 0.4625, 0.3548, 0.3234], ["O", 0.9544, 0.5556, 0.6051], ["O", 0.6813, 0.6545, 0.6403], ["O", 0.6887, 0.184, 0.8753], ["O", 0.9963, 0.5553, 0.1275], ["O", 0.8954, 0.3169, 0.3259], ["Sc", 0.9846, 0.9309, 0.4866], ["Sc", 0.558, 0.314, 0.8767], ["Sc", 0.8146, 0.1312, 0.2848], ["O", 0.6888, 0.9829, 0.6093], ["Sc", 0.19, 0.8515, 0.0136], ["Sc", 0.4899, 0.7965, 0.9443], ["O", 0.2823, 0.4824, 0.1292], ["Sc", 0.1332, 0.3311, 0.9513], ["Sc", 0.5869, 0.039, 0.4589], ["Sc", 0.831, 0.2109, 0.5727], ["O", 0.6884, 0.1961, 0.4451], ["O", 0.8154, 0.9739, 0.1703], ["O", 0.7692, 0.2084, 0.1212], ["Sc", 0.7011, 0.8677, 0.2684], ["O", 0.0615, 0.3378, 0.1138], ["O", 0.3792, 0.4764, 0.807], ["O", 0.1616, 0.7438, 0.177], ["O", 0.6133, 0.0398, 0.2722], ["Sc", 0.3178, 0.3386, 0.6804], ["Sc", 0.3233, 0.662, 0.1823], ["O", 0.9892, 0.1314, 0.2205], ["Sc", 0.3582, 0.8075, 0.6339], ["O", 0.1281, 0.7294, 0.8789], ["O", 0.4335, 0.1114, 0.4934], ["O", 0.7739, 0.7105, 0.1973], ["Sc", 0.0471, 0.4156, 0.696], ["Sc", 0.9763, 0.7068, 0.2333], ["O", 0.9842, 0.3139, 0.5498], ["Sc", 0.5183, 0.5737, 0.6871], ["Sc", 0.964, 0.0046, 0.0615], ["Sc", 0.7997, 0.5323, 0.7145], ["Sc", 0.1191, 0.6261, 0.498], ["O", 0.2377, 0.232, 0.5419], ["Sc", 0.4181, 0.2819, 0.1287], ["O", 0.1223, 0.4986, 0.8728], ["O", 0.904, 0.404, 0.8145], ["Sc", 0.2649, 0.0455, 0.5605], ["Sc", 0.2031, 0.893, 0.3082], ["Sc", 0.4505, 0.9945, 0.1581], ["O", 0.3463, 0.1323, 0.2332], ["Sc", 0.0542, 0.1091, 0.7869], ["O", 0.7526, 0.465, 0.0973], ["O", 0.3355, 0.9699, 0.7168], ["O", 0.372, 0.8475, 0.2381], ["O", 0.0068, 0.5554, 0.3613], ["O", 0.4682, 0.4196, 0.5653], ["O", 0.3576, 0.9339, 0.991], ["O", 0.1892, 0.7361, 0.649], ["O", 0.4283, 0.2254, 0.7816], ["O", 0.639, 0.4618, 0.7974], ["O", 0.837, 0.6473, 0.8827], ["O", 0.4872, 0.6229, 0.2765], ["O", 0.0966, 0.9983, 0.641], ["O", 0.7059, 0.4887, 0.3635], ["O", 0.0737, 0.7914, 0.3965], ["O", 0.7569, 0.3877, 0.5816], ["Sc", 0.8822, 0.3515, 0.1466], ["O", 0.1515, 0.2699, 0.7717], ["Zn", 0.4481, 0.7805, 0.3907], ["Sc", 0.742, 0.8112, 0.5563], ["Sc", 0.3453, 0.2314, 0.3902], ["O", 0.9999, 0.1747, 0.9548], ["O", 0.8045, 0.959, 0.9373], ["Zn", 0.853, 0.2502, 0.8739], ["Zn", 0.704, 0.5354, 0.9471], ["O", 0.1841, 0.2983, 0.3113], ["O", 0.6159, 0.6752, 0.9969], ["O", 0.5969, 0.8905, 0.0894], ["O", 0.2017, 0.4952, 0.6309], ["O", 0.267, 0.239, 0.0275], ["O", 0.8337, 0.8536, 0.4031], ["O", 0.0802, 0.9587, 0.8901], ["Sc", 0.0574, 0.2095, 0.4144], ["Sc", 0.1599, 0.1699, 0.1665], ["O", 0.9097, 0.0972, 0.4545], ["O", 0.4353, 0.6634, 0.5348], ["Zn", 0.389, 0.5135, 0.9849], ["O", 0.5127, 0.4007, 0.0309], ["Sc", 0.7751, 0.7872, 0.0157], ["O", 0.9125, 0.8379, 0.6379], ["Sc", 0.245, 0.6096, 0.7892], ["Sc", 0.8785, 0.457, 0.4472], ["Sc", 0.1339, 0.4658, 0.2331], ["Sc", 0.6787, 0.0647, 0.0441], ["O", 0.3168, 0.8844, 0.4717], ["O", 0.4294, 0.7119, 0.7756], ["O", 0.3479, 0.6874, 0.0033], ["O", 0.6022, 0.8497, 0.4258], ["Sc", 0.6554, 0.5671, 0.2042], ["O", 0.1429, 0.9811, 0.137], ["O", 0.5649, 0.9572, 0.853], ["Sc", 0.6158, 0.3602, 0.4582], ["Sc", 0.0025, 0.6207, 0.9595], ["O", 0.8773, 0.1308, 0.7306]]}, "run_times": ["r²SCAN and HSE06 on the channel's crystal in our DFT code (4 atoms): 11 s on 16 vCPUs (Intel Xeon).", "melt and quench of the insulator on the channel with PET-MAD, 10 runs (292 atoms): 630 to 2,681 s each on 16 vCPUs (AMD EPYC, Intel Xeon).", "r²SCAN relaxation of the stack in our DFT code, 10 runs (382 atoms): 422 to 757 s each on 16 vCPUs (AMD EPYC, Intel Xeon).", "melt, quench and vibrations of the glass with PET-MAD, on its energy's gradient, 6 runs (108 atoms): 2,782 to 4,669 s each on 4 vCPUs (AMD EPYC).", "r²SCAN relaxation of the glass in our DFT code, 6 runs (108 atoms): 130 to 294 s each on 16 vCPUs (AMD EPYC, Intel Xeon).", "levels of the glass in our DFT code, once with HSE06 and twice with dielectric-dependent PBE0, 6 runs (108 atoms): 276 to 999 s each on 16 vCPUs (AMD EPYC, Intel Xeon)."]}